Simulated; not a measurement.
{"formula": "LaSn2Bi3", "space_group": "Pmc2_1", "property": "electric field gradients and quadrupole couplings", "method": {"name": "r²SCAN+rVV10", "program": "dft", "known_error": "In our tests on 74 crystals, 83 quadrupole couplings of various elements lay typically 10% from the measured ones, and within 25% four times in five, though small ones can be far off."}, "notes": ["The gradients are for atoms at rest. Vzz is the tensor's principal value of largest size. A coupling is the size of eQVzz/h, for the isotope's tabulated quadrupole moment Q (Stone, IAEA, INDC(NDS)-0833, 2021, and for Bi arXiv:2503.19488). A site's number counts its element's sites in the structure's order. The gradients are calculated with harder PAW data than usual, which can change the gradients at elements other than Bi by about a tenth.", "Spin–orbit coupling is left out, which can move the gradients at and beside Sn and Bi. In our tests it moved some heavy elements' by next to nothing, and Bi's in Bi₂Se₃ by over half."], "caution": "Some of these results are doubtful; see the notes after them.", "values": {"sites": {"La": {"Vzz_1e21_V_per_m2": -2.23, "asymmetry": 0.58, "isotope": "139La", "quadrupole_coupling_size_MHz": 11.1, "highest_NQR_line_MHz": 2.3}, "Sn1": {"Vzz_1e21_V_per_m2": -15.3, "asymmetry": 0.48}, "Sn2": {"Vzz_1e21_V_per_m2": -2.29, "asymmetry": 0.85}, "Bi1": {"Vzz_1e21_V_per_m2": -27.9, "asymmetry": 0.33, "Vzz_axis": "at 54° to its shortest bond (to Sn)", "isotope": "209Bi", "quadrupole_coupling_size_MHz": 285, "highest_NQR_line_MHz": 47.0}, "Bi2": {"Vzz_1e21_V_per_m2": -52.9, "asymmetry": 0.62, "Vzz_axis": "at 89° to its shortest bond (to Sn)", "isotope": "209Bi", "quadrupole_coupling_size_MHz": 539, "highest_NQR_line_MHz": 87.0}, "Bi3": {"Vzz_1e21_V_per_m2": -64.4, "asymmetry": 0.93, "Vzz_axis": "along a", "isotope": "209Bi", "quadrupole_coupling_size_MHz": 657, "highest_NQR_line_MHz": 101}}}, "structure": {"cell": {"a": 4.457, "b": 11.848, "c": 7.376}, "sites": [["La", "2a", 0, 0.1285, 0], ["Sn", "2a", 0, 0.1689, 0.4559], ["Sn", "2b", 0.5, 0.44, 0.4922], ["Bi", "2a", 0, 0.3584, 0.7181], ["Bi", "2b", 0.5, 0.0508, 0.6803], ["Bi", "2b", 0.5, 0.3241, 0.1312]], "relaxed_in": "r²SCAN+rVV10", "starting_structure": "a calculated one from the Alexandria database"}, "ground_state": {"method": "r²SCAN+rVV10", "program": "dft", "energy_above_hull_meV_per_atom": 85, "magnetic_order": "none"}, "notes_on_the_results": {"notes": ["By Löwdin's projections, Bi1's p orbital along the axis of Vzz holds 1.14 electrons, and the two across it 1.04 each on average; Bi2's p orbital along the axis of Vzz holds 1.31 electrons, and the two across it 1.08 each on average; Bi3's p orbital along the axis of Vzz holds 1.31 electrons, and the two across it 1.01 each on average. These counts move charge from anions to cations, so they compare only between sites with like neighbours, and to about 0.03 electron. In our tests such counts followed large changes of a gradient, but not always those of about 10%.", "At La, Sn1 and Sn2, a coarser mesh of k-points may change the gradient by up to a quarter, or by 0.04 × 10²¹ V/m² where it is small.", "Where the asymmetry is near 1, Vzz's sign and axis say little.", "The remaining notes are on the crystal's structure and ground state.", "The crystal's relaxation moved far from the starting structure.", "Spin–orbit coupling takes the ground state's density of states at the Fermi level from 0.23 to 0.33 per eV per atom."]}, "run_times": {"this_property": ["r²SCAN+rVV10 single point with electric field gradients, 2 runs (12 atoms, 800 eV cutoff): 2.0 min (240 k-points) and 2.9 min (504 k-points) on 16 vCPUs (Intel Xeon).", "r²SCAN+rVV10 single point (12 atoms, 240 k-points): 45 s on 16 vCPUs (Intel Xeon).", "Together these used 90 vCPU-minutes."]}}